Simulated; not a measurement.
{"formula": "Ni2Si", "space_group": "Pnma", "property": "dilute substitutional solute", "of": {"solute": "Sr"}, "method": {"name": "r²SCAN supercell, relaxed in a fixed cell and corrected for its strain", "program": "dft", "known_error": "In pure non-magnetic metals, plain r²SCAN missed 22 measured heats of solution by 0.13 eV on average and up to 0.5, 32 changes of volume by 0.6 Å³ and up to 3.8, with transition metals' the worst, and 18 bindings with a vacancy by 0.07 eV and up to 0.2, and all three heats at saturation were 0.3 to 0.7 eV too high; no compound was checked."}, "notes": ["One atom of Sr took the place of one of Si or Ni in a supercell of 72 atoms that repeats every 9.3 Å, and the atoms were relaxed in the fixed cell. Each of three unlike sites was calculated.", "No site between the atoms was calculated. Each relaxation kept its starting symmetry, so a lower form with less would have been missed. Zero-point motion and the entropy of vibrations are left out.", "An element's sites are numbered in the order in which the structure lists them."], "caution": "Some of these results are doubtful; see the notes after them.", "values": {"replaces": "Si", "heat_of_solution_from_its_element_eV": 3.33, "chemical_potential_of_the_replaced_atom_for_that_heat_from_its_element_eV": -1.27, "heat_of_solution_at_saturation_eV": 4.02, "change_of_volume_Å3_per_solute_atom": 17.7}, "structure": {"cell": {"a": 4.935, "b": 3.698, "c": 7.006}, "sites": [["Ni", "4c", 0.042, 0.25, 0.2058], ["Ni", "4c", 0.1707, 0.25, 0.56], ["Si", "4c", 0.2102, 0.25, 0.8857]], "relaxed_in": "r²SCAN", "starting_structure": "a measured one from the Crystallography Open Database"}, "ground_state": {"method": "r²SCAN", "program": "dft", "energy_above_hull_meV_per_atom": 0, "magnetic_order": "none"}, "notes_on_the_results": {"notes": ["Its heat of solution on Si is 3.33 eV, counted from fcc Sr (space group Fm-3m, ferromagnetic in r²SCAN, unlike the real metal; the moments lower it by about 8 meV per atom). That is for the growth of the host that favours the solute most, with a chemical potential, counted from the element at 0 K, of −1.27 eV for Si, in equilibrium with solid Ni₃Si from the Materials Project. It would be 4.22 eV on Ni1 and 4.93 eV on Ni2, in the growth that favours each. At saturation the heat on Si is 4.02 eV, with chemical potentials, counted from the elements at 0 K, of −0.68 eV for Sr and −1.27 eV for Si, in equilibrium with solid SrNi₅Si₃ from Alexandria and solid Ni₃Si from the Materials Project. The higher that is, the less dissolves.", "Relaxing moves the nearest atoms: 10 Ni by 0.08 to 0.37 Å outwards. By the cell's stress and the host's bulk modulus, each atom of Sr would swell the crystal by 17.7 Å³, or 166% of a mean atom's volume. For the fixed cell's strain, 0.19 eV has been taken off its energy there. For so large a misfit, larger cells changed the heats by up to 0.2 eV in our tests. No moment was put on the solute."]}, "run_times": {"this_property": ["Choice of a supercell: 2 s on 16 vCPUs (Intel Xeon).", "r²SCAN single point, 9 runs: from 42 s (12 atoms, 1,152 k-points) to 6.9 min (72 atoms, 192 k-points) on 16 vCPUs, summing to 30 min.", "r²SCAN relaxation in a fixed cell, 6 runs (72 atoms, 24 k-points): from 1.7 min (5 steps) to 2.7 min (8 steps) on 16 vCPUs (AMD EPYC), summing to 12 min.", "Together these used 11 vCPU-hours.", "Its runs, timed or not, include those on the perfect crystal, but not any shared ones behind its elements' energies and its competing phases."]}}